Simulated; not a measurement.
{"formula": "YMnInS3", "space_group": "Cmcm", "property": "refractive index and optical absorption", "method": {"name": "r²SCAN by independent particles, moved to HSE06's gap, without excitons, local fields, phonons or spin–orbit coupling", "program": "dft", "known_error": "We have no test on magnets, and in our tests on 54 other crystals with direct gaps over 1.2 eV, it missed the refractive index measured below the gap by 3% on average."}, "notes": ["In a magnet one shift for all transitions is crude, and those within an ion's own shell, which colour many such crystals, are missing.", "Spin–orbit coupling, which is left out, may change the gap and this spectrum.", "The onsets share the error of HSE06's gap. In our tests on eight chalcogenides of divalent manganese, HSE06 missed the measured gap by 0.3 eV on average, and was about 1 eV too narrow in the one oxide.", "The remaining notes are on the crystal's structure and ground state.", "r²SCAN can choose the wrong magnetic order, or give one to a crystal that really has none."], "caution": "The crystal's structure or ground state is in some doubt; see the notes after the results.", "structure": {"cell": {"a": 3.989, "b": 13.892, "c": 10.71}, "sites": [["Y", "4a", 0, 0, 0], ["Mn", "4c", 0, 0.4548, 0.25], ["In", "4c", 0, 0.7417, 0.25], ["S", "4c", 0, 0.0553, 0.25], ["S", "8f", 0, 0.3723, 0.0588]], "relaxed_in": "r²SCAN", "starting_structure": "a calculated one from the Open Quantum Materials Database"}, "values": {"refractive_index_at_long_wavelengths": 2.57, "electronic_permittivity": 6.58, "refractive_index_at_589_nm": 2.81, "refractive_index_at_589_nm_by_polarisation": {"along a": 2.86, "along b": 2.75, "along c": 2.81}, "birefringence_at_long_wavelengths": 0.084, "birefringence_at_589_nm": 0.109, "abbe_number": null, "onset_of_direct_absorption_at_1_per_μm_eV": 2.65, "onset_above_band_gap_eV": 0.26, "onset_of_direct_absorption_at_10_per_μm_eV": 2.96, "direct_absorption_at_589_nm_per_μm": 0, "efficiency_of_an_ideal_solar_cell_0.5_μm_thick_by_direct_absorption_percent": 8.8}, "ground_state": {"method": "r²SCAN", "program": "dft", "energy_above_hull_meV_per_atom": 96, "magnetic_order": "antiferromagnetic"}, "notes_on_the_results": {"notes": ["Every transition is moved up by 0.70 eV, which makes the least direct gap 2.52 eV, as in HSE06. The band gap in HSE06 is 2.39 eV, and without phonons nothing is absorbed between the two.", "The transition across r²SCAN's least direct gap is forbidden or nearly so: its Kane energy 2|p|²/m is under 0.01 eV. The first transition at that point whose mean Kane energy is 1 eV or more lies 0.97 eV higher.", "The polarisations' onsets lie close together: their spread, from where one reaches 1 per μm to where all do, is 0.05 eV.", "Up to 10 eV, the mean ε₂, smoothed by 0.1 eV, has peaks of 7.1 at 3.7 eV and 11 at 5.2 eV.", "The mean index rises by 0.2810 from 656 to 486 nm, for an Abbe number of 6.4, which doesn't count, since the crystal absorbs at or near those wavelengths.", "Sunlight (AM1.5G) offers 7.7 mA/cm² above the band gap of 2.39 eV, of which a film 500 nm thick on a mirror, with no reflection at its front, absorbs 4.6 by direct transitions. With only the radiative loss of a perfect absorber with that gap, a film's efficiency would be 8.8%.", "The remaining notes are on the crystal's structure and ground state.", "Without a U, the gap in r²SCAN of a compound with moments on an open d shell can be several times too narrow."]}, "run_times": {"this_property": ["HSE06 single point with band energies (24 atoms, 12 k-points, bands at 9 k-points, spin-polarised): 58 s on 16 vCPUs (AMD EPYC).", "r²SCAN single point with independent-particle optics (24 atoms, 72 k-points, 36-point k-mesh for the optics, 262 bands, k·p interpolation between the k-points, spin-polarised): 2.5 min on 16 vCPUs (AMD EPYC).", "r²SCAN single point with independent-particle optics (24 atoms, 72 k-points, 1 k-point for the optics, 82 empty bands, spin-polarised): 45 s on 16 vCPUs (AMD EPYC).", "Together these used 67 vCPU-minutes."]}}